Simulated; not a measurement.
{"material": "amorphous SiO₂/largely crystalline HfO₂ with an oxide layer of 50% Sr and 50% Zr", "family": "dipole layers between amorphous silica and largely crystalline hafnia", "design": {"dopant": "Zr", "codopant": "Sr", "share": 50}, "added_cations_1e14_per_cm2": {"Sr": 3.63, "Zr": 3.63}, "method": "Learned potentials made this structure. NEP89 quenched the two films, and PET-MAD relaxed them, and then, with every mass set to 25 u, melted the middle of the stack at 5000 K, held it at 3200 K for 4.5 ps, cooled it to 1400 K in 9 ps and then to 100 K, and relaxed it. r²SCAN at 500 eV (PAW, Γ point, dipole correction) then relaxed it for up to 12 steps, towards 0.12 eV/Å. Atoms tagged 0 stayed where the potentials put them, and those tagged 2 moved as one body. The undoped stacks' and crystalline oxides' values were calculated beforehand in the DFT code, with the same PAW files. A threshold shift is the vacuum step of a blank, which is the same stack with a layer of HfO₂, less this stack's.", "check_against_measurements": "This method missed its check: for six elements, differences between mean shifts were 0.32 V off, where 0.25 was allowed and predicting no change gives 0.44. That supports a large change's direction, and not its size. The other quantities are unchecked. Measured with Sr alone, in other stacks: the most negative of five caps of unknown dose (Kirsch et al., Applied Physics Letters, 2008), whose shifts were 0.25 to 0.6 V in size (Sivasubramani et al., VLSI Symposium 2007). No measured shift was compared for Zr.", "limits": "There is no silicon channel, gate metal or fixed charge, and the layer was put at the interface by hand. The potentials have no explicit long-range electrostatics. PET-MAD's energies favour large dipoles more than r²SCAN's do, so it probably exaggerates differences between layers. The slab's free faces can set its gap. The melt's height is fixed by an assumed volume for each oxide, which the added thickness mostly repeats.", "note": "This is one small glass. Its step scatters from glass to glass by 0.6 to 1.2 V, depending on the layer, so only the mean of many is a prediction. A state's shares are as the DFT code divides it among the atoms, and another division would give other shares.", "zero_of_the_shifts": "The blank only adds HfO₂ to HfO₂, which should shift nothing, yet its vacuum step lies 0.26 ± 0.05 V from that of the stack with no layer, for an unknown cause. So the zero of these shifts is unsure by about that much, and those from the blank were mostly more negative than the measured ones.", "threshold_shift_of_all_cells_V": {"mean": -0.602, "standard_error": 0.078, "cells": 128, "mean_from_the_stack_with_no_layer": -0.338}, "r2SCAN": {"vacuum_step_hafnia_less_silica_eV": 0.845, "slab_gap_eV": 3.743, "highest_filled_state_shares": {"O": 0.95, "Si": 0.0, "Hf": 0.04, "Zr": 0.01, "Sr": 0.01}, "lowest_empty_state_shares": {"O": 0.67, "Si": 0.29, "Hf": 0.0, "Zr": 0.0, "Sr": 0.04}, "threshold_shift_V": -1.299, "largest_force_left_eV_per_angstrom": 0.067, "dopants": {"Sr": {"effective_coordination_number": 5.03, "oxygen_bond_angstrom": 2.543, "share_of_its_oxygens_on_Si": 0.68, "share_of_its_oxygens_on_Hf": 0.42}, "Zr": {"effective_coordination_number": 5.57, "oxygen_bond_angstrom": 2.091, "share_of_its_oxygens_on_Si": 0.24, "share_of_its_oxygens_on_Hf": 0.81}}, "Si_O_Si_bridges": 42, "oxygens_on_one_Si": 12, "O_O_bonds": 0}, "structure_from_the_learned_potentials": {"cell_angstrom": [10.5, 10.5, 30.0], "elements": "O O Si Si Si O O O Si O O Si O O Si O Si O Si Si O O O O O Si O Si O O O O Si O Si Si O O Si O O O O Si O O O O O O Si O O Si O O O O O O Si O Si O Si Si O O O Si Si O O O O O O O Hf O O Hf O Hf O Hf Hf O Hf O Hf Hf O O Hf O O O Hf O O O O O O Hf O O Hf O O Hf O O Hf O Hf O Hf O Hf Hf Hf O Hf O Hf O O O Hf O O O O O O O O O Hf O O Hf Zr Sr Sr Zr Sr O O O O Zr O Zr Sr O O O O O O O", "tags": "11100011100110011011101000011110000000100010011110101111001111101011100022111121112122111221121122212221122111211111211112212211121212112211111211111111111111111111", "positions_angstrom": [[5.383, 4.515, 10.958], [10.319, 1.406, 9.411], [0.481, 6.01, 11.372], [5.177, 0.056, 7.206], [10.236, 8.836, 7.592], [8.065, 0.122, 8.905], [2.571, 4.198, 12.675], [1.504, 10.406, 10.703], [6.485, 9.316, 14.48], [1.141, 4.42, 7.985], [4.697, 5.555, 6.025], [1.338, 3.287, 12.072], [7.752, 10.153, 13.54], [2.021, 5.082, 5.621], [1.091, 3.98, 6.419], [10.382, 6.458, 18.935], [5.32, 6.111, 11.31], [6.965, 6.523, 7.169], [9.477, 0.074, 9.754], [4.739, 3.97, 9.598], [1.196, 6.323, 9.884], [5.476, 10.496, 8.769], [8.067, 6.815, 9.543], [4.266, 1.364, 6.807], [8.49, 2.088, 7.176], [3.159, 6.142, 6.151], [2.283, 10.496, 5.835], [5.4, 0.856, 10.179], [0.226, 4.433, 11.582], [1.834, 2.54, 10.7], [4.97, 2.351, 9.701], [9.384, 10.019, 6.796], [2.674, 8.983, 6.349], [4.204, 9.258, 6.926], [2.622, 1.268, 6.819], [8.585, 3.684, 6.832], [8.774, 4.814, 8.013], [2.877, 6.382, 7.738], [1.406, 1.232, 9.845], [6.706, 0.15, 6.6], [2.934, 7.616, 5.467], [1.292, 8.655, 7.181], [1.569, 6.558, 12.44], [8.154, 0.487, 7.327], [1.854, 2.555, 6.241], [9.196, 0.016, 11.371], [3.203, 4.514, 9.499], [0.559, 0.205, 15.136], [6.717, 0.734, 11.155], [9.471, 7.399, 7.399], [7.67, 10.143, 11.906], [7.084, 4.106, 6.242], [6.913, 7.823, 14.898], [3.987, 9.991, 12.649], [7.538, 8.648, 11.333], [4.85, 7.116, 10.219], [10.009, 3.853, 5.986], [5.543, 4.683, 8.389], [6.915, 6.27, 11.878], [9.602, 6.878, 11.613], [8.05, 7.144, 11.099], [4.389, 6.098, 12.664], [10.13, 6.83, 17.347], [2.164, 1.002, 8.379], [2.848, 5.753, 13.162], [2.068, 5.464, 8.802], [0.74, 2.224, 13.127], [4.284, 0.146, 11.113], [5.391, 9.448, 13.253], [8.352, 6.4, 8.031], [6.032, 5.204, 6.915], [10.206, 9.215, 9.172], [9.355, 3.384, 22.888], [1.85, 10.244, 22.269], [5.055, 1.743, 17.703], [7.478, 8.888, 17.54], [3.253, 0.607, 13.57], [2.165, 10.48, 18.995], [3.292, 8.644, 22.718], [3.271, 4.891, 17.204], [10.184, 3.791, 18.759], [6.394, 3.206, 16.831], [9.934, 8.728, 24.533], [5.835, 3.777, 21.503], [1.88, 1.649, 24.194], [3.061, 1.608, 22.531], [3.768, 5.196, 19.09], [4.918, 5.773, 21.573], [3.404, 1.616, 18.984], [4.109, 3.426, 22.684], [8.667, 1.465, 22.684], [0.725, 0.166, 20.514], [4.804, 7.656, 16.665], [6.791, 4.8, 23.429], [5.908, 10.479, 21.512], [4.815, 3.614, 19.761], [9.746, 7.078, 22.647], [7.193, 7.791, 24.459], [5.917, 6.664, 23.508], [2.989, 8.285, 20.832], [9.86, 10.219, 22.393], [1.485, 3.6, 22.395], [1.961, 8.696, 24.348], [7.731, 7.081, 19.296], [0.1, 8.748, 20.233], [0.606, 6.97, 24.108], [1.704, 6.86, 22.409], [9.918, 1.834, 20.702], [6.573, 7.014, 17.267], [2.325, 5.167, 20.614], [1.873, 5.075, 24.417], [1.126, 10.096, 17.091], [8.661, 6.153, 17.113], [10.166, 8.45, 17.338], [9.065, 2.013, 18.31], [5.356, 6.438, 18.937], [8.7, 5.288, 22.649], [7.73, 0.496, 19.158], [0.835, 3.552, 20.448], [3.01, 8.782, 12.338], [1.417, 7.158, 20.291], [3.004, 5.22, 22.709], [0.492, 3.432, 24.089], [10.016, 5.06, 20.98], [8.363, 8.587, 23.054], [9.876, 1.467, 24.376], [6.076, 7.545, 20.49], [2.179, 3.273, 18.783], [6.83, 1.981, 21.811], [7.36, 10.381, 23.052], [2.986, 6.938, 16.54], [9.896, 5.258, 24.429], [7.688, 1.49, 16.88], [5.377, 8.436, 22.271], [7.372, 6.904, 22.058], [10.161, 0.228, 18.574], [3.922, 6.811, 23.769], [4.288, 0.068, 22.956], [7.548, 4.608, 20.862], [7.723, 9.083, 20.97], [8.701, 5.202, 19.309], [10.263, 2.445, 16.685], [4.452, 1.163, 20.67], [0.668, 10.317, 23.982], [1.248, 3.958, 16.995], [8.886, 1.783, 14.732], [3.111, 8.666, 9.916], [8.728, 9.121, 19.167], [6.356, 5.5, 14.253], [1.916, 3.499, 15.258], [2.925, 6.158, 14.681], [2.535, 6.9, 18.635], [2.031, 1.822, 20.765], [6.314, 0.035, 17.707], [7.703, 3.626, 18.33], [2.026, 1.586, 14.845], [0.848, 9.537, 12.868], [6.064, 10.273, 15.686], [0.772, 5.971, 16.549], [2.442, 1.212, 16.79], [6.967, 3.253, 14.977], [2.162, 8.696, 16.3], [6.11, 5.172, 16.617], [5.598, 9.395, 19.641]]}, "structure_after_r2SCAN": {"cell_angstrom": [10.5, 10.5, 30.0], "elements": "O O Si Si Si O O O Si O O Si O O Si O Si O Si Si O O O O O Si O Si O O O O Si O Si Si O O Si O O O O Si O O O O O O Si O O Si O O O O O O Si O Si O Si Si O O O Si Si O O O O O O O Hf O O Hf O Hf O Hf Hf O Hf O Hf Hf O O Hf O O O Hf O O O O O O Hf O O Hf O O Hf O O Hf O Hf O Hf O Hf Hf Hf O Hf O Hf O O O Hf O O O O O O O O O Hf O O Hf Zr Sr Sr Zr Sr O O O O Zr O Zr Sr O O O O O O O", "tags": "11100011100110011011101000011110000000100010011110101111001111101011100022111121112122111221121122212221122111211111211112212211121212112211111211111111111111111111", "positions_angstrom": [[5.448, 4.589, 10.915], [10.323, 1.422, 9.324], [0.432, 6.162, 11.284], [5.177, 0.056, 7.206], [10.236, 8.836, 7.592], [8.065, 0.122, 8.905], [2.546, 4.392, 12.487], [1.48, 10.488, 10.734], [6.592, 9.743, 14.491], [1.141, 4.42, 7.985], [4.697, 5.555, 6.025], [1.303, 3.464, 11.935], [7.795, 10.483, 13.472], [2.021, 5.082, 5.621], [1.091, 3.98, 6.419], [10.608, 7.121, 18.713], [5.376, 6.201, 11.178], [6.965, 6.523, 7.169], [9.499, 0.097, 9.723], [4.741, 3.999, 9.608], [1.183, 6.4, 9.804], [5.476, 10.496, 8.769], [8.043, 6.858, 9.532], [4.266, 1.364, 6.807], [8.49, 2.088, 7.176], [3.159, 6.142, 6.151], [2.283, 10.496, 5.835], [5.386, 0.891, 10.157], [0.172, 4.583, 11.456], [1.78, 2.64, 10.607], [4.924, 2.382, 9.689], [9.384, 10.019, 6.796], [2.674, 8.983, 6.349], [4.204, 9.258, 6.926], [2.622, 1.268, 6.819], [8.585, 3.684, 6.832], [8.774, 4.814, 8.013], [2.877, 6.382, 7.738], [1.391, 1.276, 9.823], [6.706, 0.15, 6.6], [2.934, 7.616, 5.467], [1.292, 8.655, 7.181], [1.536, 6.745, 12.318], [8.154, 0.487, 7.327], [1.854, 2.555, 6.241], [9.23, 0.126, 11.331], [3.209, 4.567, 9.533], [0.604, 0.75, 15.146], [6.729, 0.856, 11.085], [9.471, 7.399, 7.399], [7.704, 10.309, 11.859], [7.084, 4.106, 6.242], [7.166, 8.295, 14.926], [4.006, 10.222, 12.727], [7.54, 8.79, 11.333], [4.976, 7.196, 10.046], [10.009, 3.853, 5.986], [5.543, 4.683, 8.389], [6.891, 6.418, 11.882], [9.577, 7.023, 11.55], [8.019, 7.275, 11.078], [4.304, 6.294, 12.4], [10.308, 7.428, 17.133], [2.164, 1.002, 8.379], [2.824, 5.939, 13.004], [2.068, 5.464, 8.802], [0.712, 2.483, 13.053], [4.301, 0.182, 11.117], [5.423, 9.706, 13.329], [8.352, 6.4, 8.031], [6.032, 5.204, 6.915], [10.206, 9.215, 9.172], [9.59, 4.108, 22.676], [2.084, 10.969, 22.058], [5.224, 2.323, 17.612], [7.662, 9.514, 17.452], [3.296, 0.956, 13.492], [2.375, 11.033, 18.87], [3.527, 9.369, 22.506], [3.414, 5.521, 17.021], [10.458, 4.478, 18.532], [6.545, 3.796, 16.875], [10.169, 9.453, 24.321], [6.072, 4.504, 21.291], [2.115, 2.374, 23.982], [3.296, 2.332, 22.32], [4.085, 5.979, 18.825], [5.176, 6.514, 21.352], [3.547, 2.174, 18.807], [4.344, 4.151, 22.472], [8.902, 2.19, 22.472], [0.906, 0.841, 20.356], [4.962, 7.912, 16.129], [7.026, 5.525, 23.217], [6.129, 11.252, 21.339], [5.205, 4.465, 19.466], [9.981, 7.803, 22.435], [7.428, 8.516, 24.247], [6.152, 7.389, 23.296], [3.251, 8.947, 20.617], [10.095, 10.944, 22.181], [1.72, 4.325, 22.183], [2.196, 9.42, 24.136], [7.948, 7.698, 19.144], [0.336, 9.396, 20.06], [0.841, 7.695, 23.896], [1.938, 7.584, 22.197], [10.128, 2.543, 20.455], [6.806, 7.655, 17.041], [2.609, 5.861, 20.331], [2.108, 5.8, 24.205], [1.348, 10.585, 16.971], [8.831, 6.765, 16.937], [10.346, 9.043, 17.09], [9.322, 2.643, 18.169], [5.465, 7.433, 18.697], [8.935, 6.012, 22.437], [8.01, 1.136, 19.045], [1.106, 4.259, 20.224], [3.014, 8.998, 12.532], [1.674, 7.837, 20.057], [3.238, 5.945, 22.497], [0.727, 4.157, 23.877], [10.283, 5.763, 20.768], [8.598, 9.312, 22.842], [10.111, 2.192, 24.164], [6.302, 8.288, 20.312], [2.393, 3.823, 18.548], [7.061, 2.708, 21.617], [7.594, 11.106, 22.84], [3.068, 7.496, 16.244], [10.131, 5.983, 24.217], [7.864, 2.117, 16.786], [5.612, 9.16, 22.059], [7.606, 7.627, 21.86], [10.394, 0.829, 18.387], [4.157, 7.536, 23.558], [4.523, 0.793, 22.744], [7.807, 5.309, 20.7], [7.93, 9.766, 20.756], [8.932, 5.85, 19.13], [10.426, 3.076, 16.483], [4.67, 1.999, 20.517], [0.903, 11.042, 23.77], [1.429, 4.549, 16.815], [8.89, 2.375, 14.639], [3.074, 8.642, 10.153], [8.975, 9.727, 19.01], [5.87, 6.094, 14.408], [2.089, 3.978, 15.083], [3.05, 6.425, 14.483], [2.719, 7.642, 18.326], [2.214, 2.488, 20.569], [6.536, 0.68, 17.666], [7.98, 4.204, 18.271], [2.106, 2.059, 14.746], [0.882, 9.86, 13.083], [6.196, 10.757, 15.649], [0.912, 6.556, 16.296], [2.643, 1.701, 16.641], [6.893, 3.888, 14.974], [2.31, 9.274, 15.887], [6.28, 5.743, 16.816], [5.783, 10.222, 19.473]]}, "run_times": ["melt and quench of 2 cells with the learned potential PET-MAD, 64 runs (164 atoms): 3,184 to 4,962 s each on 4 vCPUs (AMD EPYC, Intel Xeon).", "r²SCAN relaxation, 128 runs (164 atoms): 120 to 1,260 s each on 16 vCPUs (AMD EPYC, Intel Xeon).", "HSE06 single point, 4 runs (164 atoms): 461 to 1,024 s each on 16 vCPUs (AMD EPYC, Intel Xeon)."]}